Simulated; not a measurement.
{"formula": "PtZn2Al", "space_group": "Pmmn", "property": "plasma frequency and Fermi velocity", "method": {"name": "r²SCAN", "program": "The DFT code and BoltzTraP2 26.3.1", "known_error": "In our tests on 28 metals, its plasma frequencies missed the measured ones by 13% in the median and were mostly too high, most of all in the magnets Fe and FeSn, at 1.7 and 2.6 times the measured."}, "notes": ["BoltzTraP2 interpolated the bands from 1980 irreducible k-points. The sums over the Fermi surface are at 300 K, without spin–orbit coupling. The plasma frequency is Drude's, unscreened. All electrons are taken to have one mean free path λ, which isn't calculated. Correlations that make electrons heavier are left out."], "values": {"plasma_frequency_eV": 6.5, "rms_fermi_velocity_1e5_m_per_s": 9.71, "resistivity_times_mean_free_path_1e-16_ohm_m2": 11.7, "lowest_plasma_frequency_eV": 5.59, "highest_plasma_frequency_eV": 7.35, "resistivity_times_mean_free_path_along_best_axis_1e-16_ohm_m2": 9.66, "resistivity_times_mean_free_path_along_worst_axis_1e-16_ohm_m2": 14.3}, "structure": {"origin_choice": 2, "cell": {"a": 4.446, "b": 5.333, "c": 4.797}, "sites": [["Pt", "2a", 0.25, 0.25, 0.1604], ["Zn", "4e", 0.25, 0.0039, 0.6509], ["Al", "2b", 0.25, 0.75, 0.1271]], "relaxed_in": "r²SCAN", "starting_structure": "a calculated one from the Open Quantum Materials Database"}, "ground_state": {"method": "r²SCAN", "program": "dft", "energy_above_hull_meV_per_atom": 101, "magnetic_order": "none"}, "notes_on_the_results": {"notes": ["The plasma frequency is 7.35 eV along a, 6.45 along b and 5.59 along c, with a root mean square of 6.50. On their own k-mesh, these sums have 0.24 states per eV and atom at the Fermi level.", "The resistivity times λ is 9.66 × 10⁻¹⁶ Ω m² along a, 12.2 along b and 14.3 along c, with a harmonic mean of 11.7.", "The remaining notes are on the crystal's structure and ground state.", "Another structure of this formula, one from Alexandria in space group P6_3/mmc, lies 63 meV per atom below the crystal."]}, "run_times": {"this_property": ["r²SCAN single point with band energies (8 atoms, 420 k-points, bands at 128 k-points): 17 s on 4 vCPUs (Intel Xeon).", "r²SCAN single point with band energies, 6 runs (8 atoms, 420 k-points): from 5 s (bands at 320 k-points) to 30 s (bands at 1,980 k-points) on 16 vCPUs, summing to 73 s.", "BoltzTraP2, band interpolation and Boltzmann transport, 4 runs (8 atoms): from 7 s (4 bands, 128 irreducible k-points) to 40 s (5 bands, 1,980 irreducible k-points) on 4 vCPUs (AMD EPYC), summing to 69 s.", "Together these used 25 vCPU-minutes."]}}